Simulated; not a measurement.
{"formula": "FeSi4As4", "space_group": "P1", "property": "point defect", "of": {"defect": "Te on As's site", "site": ["As", "1a", 0.3335, 0.2321, 0.7744]}, "method": {"name": "DD-RSH-CAM supercell at one k-point, with the atoms held where r²SCAN left them after a search in PBEsol, and corrected for its size", "program": "VASP 6.6.1, with our DFT code for the band gap and the permittivities, and pydefect 0.10.1 for the correction", "known_error": "Seventeen donors' levels were 0.19 eV from measured ones on average, but the six deeper than 0.1 eV were 0.4 off and the worst 1.7."}, "notes": ["This method can miss carriers that trap themselves on low-spin Co in its oxides, so it may miss one on Fe here, and a shallow level may in truth be deep.", "Only the nearest neighbours are listed, so longer bonds may be left out.", "A shallow level's depth isn't the hybrid's own, since the model takes its mass and permittivity from the study in r²SCAN.", "The remaining notes are on the crystal's structure and ground state.", "r²SCAN puts the magnetic metals Cr, Fe and Co too low in energy beside many of their compounds, so one that has been made can seem unstable, most of all where that element is among its competing phases.", "The gap in r²SCAN is typically 20 to 30% too narrow, by our tests."], "values": {"host_band_gap_eV": 1.33, "stable_charges": [1, 0], "transition_levels": [{"charges": "+1/0", "above_valence_band_eV": 1.3, "below_conduction_band_eV": 0.03, "kind": "shallow donor"}]}, "structure": {"cell": {"a": 5.073, "b": 5.781, "c": 6.3, "alpha": 85.16, "beta": 68.42, "gamma": 70.17}, "sites": [["Fe", "1a", 0, 0, 0], ["Si", "1a", 0.2402, 0.3536, 0.4351], ["Si", "1a", 0.3345, 0.6206, 0.8926], ["Si", "1a", 0.6936, 0.7943, 0.2132], ["Si", "1a", 0.8551, 0.98, 0.7082], ["As", "1a", 0.1617, 0.0223, 0.3142], ["As", "1a", 0.3335, 0.2321, 0.7744], ["As", "1a", 0.6372, 0.4163, 0.1194], ["As", "1a", 0.7621, 0.6573, 0.5694]], "relaxed_in": "r²SCAN", "starting_structure": "a calculated one from the Alexandria database"}, "ground_state": {"method": "r²SCAN", "program": "our DFT code", "energy_above_hull_meV_per_atom": 82, "magnetic_order": "none"}, "notes_on_the_results": {"notes": ["Charges from +1 to −1 were calculated, in a supercell of 54 atoms whose images lie 9.8 Å apart. There, at one mean-value k-point, away from Γ, VASP relaxed 13 defect structures with PBEsol, and then, with r²SCAN, the best at each charge that the defect held. A relaxation stops, often at its first step in the second functional, once it is predicted to gain under 4 meV more in the first or 8 meV in the second, and that gain is counted. One that runs out of steps may have up to 50 meV left. The size correction (after Kumagai and Oba) uses a static permittivity of 18 to 21 by axis. Of three sites it is on the one that is lowest at a charge of +1, by 0.06 and 0.28 eV in PBEsol. Its other charges were started only there, and on another site its levels may differ. Of the four sites that As has, only three were calculated.", "VASP then ran DD-RSH-CAM on two of the defect's structures and on the perfect cell, with the atoms held. Those are the states that were stable in r²SCAN or might become so, and the hybrid hasn't tested any other charge. The valence-band top is the perfect cell's highest level, moved by r²SCAN's step from its k-point to the true top, and the gap of 1.3 eV is DD-RSH-CAM's by our DFT code. DD-RSH-CAM's share of exact exchange falls from 100% at short range to 6% at long range, which is the inverse of the crystal's electronic permittivity, and is half way between at 0.4 Å. Where a band edge is made of d levels whose shell isn't full, DD-RSH-CAM's gap can be far too wide: by 1 to 3 eV in the monoxides from MnO to NiO (Liu et al., 2020, J. Phys.: Condens. Matter 32, 015502). In our tests it is 0.7 eV too wide in TiO₂, whose shell is empty, and in LiCoO₂, whose cobalt has no moment, it is 6.5 eV where HSE06 gives 4.2.", "As the Fermi level rises through the gap, the defect's charge goes from +1 to 0. (+1/0) is shallow: no deeper state of its electron was found, and a hydrogen-like model with a calculated band mass of 0.9 free-electron masses binds it by roughly 0.033 eV. No negative state was found to be stable in the gap (though the crossing (+1/−1) lies only 0.15 eV inside the conduction band).", "Counting from the valence-band top, the study from r²SCAN's energies, in HSE06's gap of 1.7 eV, has (+1/−1) at 1.68 eV. That puts (+1/−1) 0.06 eV below HSE06's conduction-band bottom.", "At a charge of +1, it has 3 Si at 2.53 to 2.63 Å and 1 Fe at 2.56 Å, where As had 3 Si at 2.36 to 2.44 Å and 1 Fe at 2.48 Å."]}, "run_times": {"this_property": ["Our DFT code, r²SCAN DFPT permittivity and Born charges with their ground state (9 atoms, 150 k-points, further k-points of its own for the field's response): 2.7 min on 16 vCPUs (Intel Xeon).", "Our DFT code, RPA@r²SCAN dielectric matrix at one q-point with its ground state (9 atoms, 4 k-points, 674 empty bands, 150 eV screening cutoff): 23 s on 16 vCPUs (Intel Xeon).", "Our DFT code, DD-RSH-CAM single point (9 atoms, 120 k-points): 4.2 min on 16 vCPUs (Intel Xeon).", "Our DFT code, DD-RSH-CAM's screened stand-in single point with band energies (9 atoms, 120 k-points, bands at 8 k-points): 5.5 min on 16 vCPUs (Intel Xeon).", "Our DFT code, r²SCAN single point (9 atoms, 75 k-points): 14 s on 4 vCPUs (AMD EPYC).", "Our DFT code, HSE06 single point with band energies (9 atoms, 120 k-points, bands at 8 k-points): 4.3 min on 16 vCPUs (AMD EPYC).", "Our DFT code, r²SCAN single point with band energies (9 atoms, 150 k-points, bands at 4 k-points): 14 s on 4 vCPUs (AMD EPYC).", "Our DFT code, r²SCAN DFPT Γ-point phonons, permittivity and Born charges with their ground state (9 atoms, 150 k-points, further k-points of its own for the field's response): 55 s on 16 vCPUs (AMD EPYC).", "pydefect, finite-size charge corrections, 14 runs: 2 s each on 4 vCPUs (AMD EPYC), summing to 28 s.", "Its runs, timed or not, include those on the perfect crystal, and the semilocal search for the defect's structures."]}}